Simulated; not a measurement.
{"formula": "Pt2Cu2Au3", "space_group": "P-1", "property": "orbital make-up of the electronic states", "method": {"name": "r²SCAN, with Löwdin's projections of the states", "program": "our DFT code", "known_error": "In our tests on 61 crystals, our DFT code and VASP agreed within 0.05 eV on a centre and 1 point on a share nine times in ten, but another choice of orbitals often changes a share by 10 to 60% of itself, and typically moves a centre by 0.1 eV, or by 0.3 for an early metal's d and 0.7 for a metal's p."}, "notes": ["Our DFT code projects the states on free atoms' orbitals, made orthogonal by Löwdin's method, and our own script averages over energy, so counts and shares are approximate.", "A shell's centre is the mean energy of the middle 80% of its filled states, over all its element's atoms, and its marks are the means around their 10% and 90% points. Its count includes its share of the bonds, so a formally empty shell has one too.", "Energies are from the Fermi level, and states are counted down to −12 eV. A shell may have gaps between its marks, so its centre is a mean and needn't be a level. Weight in a distant band can pull a mark far out, and the centre too.", "Densities of states are of both spins, and are converged to about 5%, except beside narrow peaks and in dips. Those at the Fermi level are averaged over about 0.1 eV, so beside a steep edge they take in its tail.", "The rest of the states lies in shells that aren't named, such as most elements' outer s, or in no orbital, as between the atoms. Most metals' empty p shells aren't projected on, so their neighbours' counts and shares take in part of that weight.", "These states are calculated without spin–orbit coupling, which would split Au 5d and Pt 5d."], "values": {"filled_shells": {"Pt 5d": {"electrons_per_atom": 9.2, "centre_eV": -2.8, "lower_mark_eV": -5.7, "upper_mark_eV": -0.7}, "Cu 3d": {"electrons_per_atom": 9.8, "centre_eV": -2.34, "lower_mark_eV": -4.0, "upper_mark_eV": -1.3}, "Au 5d": {"electrons_per_atom": 9.7, "centre_eV": -4.54, "lower_mark_eV": -6.4, "upper_mark_eV": -1.8}}, "states_at_the_fermi_level_per_eV_per_atom": 0.33, "mean_states_per_eV_per_atom_in_ranges_from_the_fermi_level": {"−1.5 to 0 eV": 1.06, "−0.3 to 0 eV": 0.36, "0 to 0.3 eV": 0.34, "0 to 1.5 eV": 0.31}, "shares_at_the_fermi_level_percent": {"Pt 5d": 39, "Au 5d": 14, "Cu 3d": 10, "the rest": 38}, "states_at_the_fermi_level_per_eV_per_atom_of_its_element": {"Pt 5d": 0.45, "Cu 3d": 0.11, "Au 5d": 0.1}}, "structure": {"cell": {"a": 4.781, "b": 4.825, "c": 4.858, "alpha": 98.63, "beta": 99.35, "gamma": 99.63}, "sites": [["Pt", "2i", 0.2814, 0.1459, 0.5647], ["Cu", "2i", 0.1487, 0.5827, 0.3004], ["Au", "1a", 0, 0, 0], ["Au", "2i", 0.4137, 0.7011, 0.8512]], "relaxed_in": "r²SCAN", "starting_structure": "a calculated one from the Alexandria database"}, "ground_state": {"method": "r²SCAN", "program": "our DFT code", "energy_above_hull_meV_per_atom": 79, "magnetic_order": "none"}, "notes_on_the_results": {"notes": ["Within 1.5 eV of the Fermi level the density of states, per eV and atom and averaged over about 0.1 eV, is highest (1.78) at the lower end of that range. Within 1.5 eV of the Fermi level it is lowest (0.27) at the upper end of that range."]}, "run_times": {"this_property": ["Our DFT code, r²SCAN single point with density of states (7 atoms, 8×8×8 k-mesh, 14×14×14 k-mesh for the density of states): 53 s on 16 vCPUs (AMD EPYC)."]}}